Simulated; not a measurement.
{"material": "NiGe on Ga₂AsSb(001)", "family": "semiconductors under one contact", "design": {"semiconductor": "Ga2AsSb", "face": "(001)", "contact": "NiGe"}, "name": "NiGe on Ga₂AsSb(001)", "semiconductor": "Ga2AsSb", "semiconductor_face": "(001)", "contact": "NiGe", "contact_structure": "MnP type", "contact_space_group": "Pnma", "spin": "none, so any magnetic order is left out", "terminating_element": null, "segregated_element": null, "method": "Periodic cells of alternating semiconductor and contact, each with two interfaces and its own orientation of the contact, which takes the strain. The learned potential PET-MAD chose each cell's endings and arrangement. Our DFT code then relaxed all but the semiconductor's middle in r²SCAN (PAW, 480 eV). A barrier joins r²SCAN's Fermi level to the bulk's HSE06 band edges through the electrostatic potential in that middle, with spin–orbit coupling in the valence edge. It and the interface energy are means of the cell's two interfaces. The interface energy is against the bulk semiconductor and the strained contact, whose strain energy is the learned potential's, at the chemical potentials given, which are in the middle of any range that is left free, and against the pure element for any added atoms. That with no reservoir has each cell at the potentials that favour it least, of those that the two crystals allow with the difference between the two mixed elements held as given. A relaxation has settled once its forces are under 0.12 eV/Å and the next step promises under 0.03 eV, or once they are under 0.35 eV/Å and two steps have gained under 0.03 eV.", "check_against_measurements": {"summary": "The calculated electron barriers were compared with 84 published values, for cleanly laid metals and a few silicides on 16 semiconductors, and their difference between two semiconductors under one contact was 0.42 eV off (root mean square), or 0.38 eV without two partly finished cases. Diamond, SiC, GaN and ZnO were then set aside, as their barriers had been 0.6 to 1.2 eV off in separate checks of changing the contact, and on the other eleven it was 0.30 eV off, against 0.58 eV for predicting none, with barriers that were 0.16 eV too low on average, and nearly 0.4 eV on ZnS, ZnTe and CdTe. The difference between two contacts on one III–V crystal was worse than predicting none, and so was that between two nitrides or other such compounds on Si or Ge. On Ge, counting a later comparison, six of the seven contacts that were calculated under 0.35 eV measure 0.49 to 0.60. The ordered alloys, InAs, GaSb, AlSb, AlP, BP, BAs, BeTe, CdSe, the polar faces of CdS, compound contacts on any of these but Si and Ge, hole barriers, interface energies and the effect of changing the face are unchecked.", "properties": {"electron barrier": {"bar": "missed, with an error in a change of 0.42 eV, against a bar of 0.40 and 1.50 for predicting no change, once two partly finished cases are counted", "least_change_taken_as_resolved": "0.45 eV"}}, "failed": {"a barrier's change between two contacts on one III–V crystal": "an error in a change of 0.22 eV, against a bar of 0.40 and 0.17 for predicting no change", "a barrier's change between two nitrides or other such compounds on Si or Ge": "an error in a change of 0.36 eV, against a bar of 0.40 and 0.26 for predicting no change"}}, "notes": ["arsenic's chemical potential is against its layers as r²SCAN relaxed them, which lie much further apart than in grey arsenic", "every interface is clean and at 0 K; the search lets the outer 3 to 4 Å of each crystal mix, which for a reactive metal can take up most or all of the contact, as that may be only 11 Å thick", "the search is short and can miss the lowest arrangement, and the barriers have no image lowering or band bending", "the k-mesh is shifted to leave out the zone's centre, so states at a band's very edge aren't sampled; a negative barrier means that the Fermi level lies in the band, and its size is rough", "VASP supplied the band edges' small steps from the k-mesh to the true extrema, and the spin–orbit shift", "the two mixed elements' chemical potentials differ as the energies of formation of GaAs and GaSb do, or as nearly as the contact allows", "Ga₂AsSb is an ordered crystal, which stands for the alloy with equal parts", "a parent compound's calculated gap is 0.2 to 0.4 eV too narrow, so this crystal's is probably narrower than the real alloy's"], "caution": "Some of these results are doubtful; see the notes after them.", "electron_barrier_eV": 0.14, "hole_barrier_eV": 0.27, "hse06_band_gap_eV": 0.41, "interface_energy_J_per_m2": 0.98, "interface_energy_with_no_reservoir_J_per_m2": 1.25, "values_are": "means over the cells", "cells_without_a_result": 0, "barrier_standard_error_eV": 0.07, "barrier_standard_error_is": "from the 0.14 eV by which such a contact's cells usually scatter", "chemical_potentials_against_the_elements_eV": {"Ga": -0.2, "As": -0.63, "Sb": -0.2, "Ni": -0.26, "Ge": -0.26}, "cells": [{"contact_face": "(100)", "contact_strains_percent": [2.7, 1.8], "area_angstrom2": 104.6, "formula": "As24Ga54Ge49Ni61Sb24", "electron_barrier_eV": 0.16, "hole_barrier_eV": 0.25, "interface_energy_J_per_m2": 1.04, "rough_electron_barriers_at_the_semiconductors_upper_and_lower_faces_from_the_field_in_its_middle_eV": [0.04, 0.28], "k_mesh": [4, 2, 1], "largest_force_eV_per_angstrom": 0.1, "relaxation_settled": true, "thickest_mixed_layer_angstrom": 1.1, "contact_atoms": 110, "contact_atoms_over_3.6_angstrom_from_the_semiconductors": 66, "structure_from_the_learned_potential": {"lattice_angstrom": [[4.176, 4.176, 0.0], [-12.527, 12.527, 0.0], [-5.507, 2.544, 38.169]], "species": ["Ni", "Ni", "Ni", "Ni", "Ni", "Ni", "Ni", "Ni", "Ni", "Ni", "Ge", "Ge", "Ge", "Ge", "Ge", "Ge", "Ge", "Ga", "Ge", "Ge", "Ni", "Ni", "Ni", "Ni", "Ni", "Ni", "Ni", "Ni", "Ni", "Ni", "Ga", "Ga", "Sb", "Sb", "Ga", "Sb", "Ga", "Ga", "Sb", "Sb", "Sb", "Ga", "Ga", "Ga", "Ga", "Ga", "Ga", "As", "As", "As", "As", "As", "As", "Ga", "Ga", "Ga", "Ga", "Ga", "Ga", "Sb", "Sb", "Sb", "Sb", "Sb", "Sb", "Ga", "Ga", "Ga", "Ga", "Ga", "Ga", "As", "As", "As", "As", "As", "As", "Ga", "Ga", "Ga", "Ga", "Ga", "Ga", "Sb", "Sb", "Sb", "Sb", "Sb", "Sb", "Ga", "Ga", "Ga", "Ga", "Ga", "Ga", "As", "As", "As", "As", "As", "As", "Ga", "Ga", "Ga", "Ga", "Ga", "Ga", "Sb", "Sb", "Sb", "Sb", "Sb", "Sb", "Ga", "Ga", "Ga", "Ga", "Ga", "Ga", "As", "As", "As", "Ga", "As", "As", "Ga", "Ni", "Ga", "As", "Ga", "Ga", "Ga", "Ni", "Ni", "Ni", "Ni", "Ni", "Ni", "Ni", "Ni", "Ni", "Ni", "Ge", "Ge", "Ge", "Ge", "Ge", "Ge", "Ge", "Ge", "Ge", "Ge", "Ni", "Ni", "Ni", "Ni", "Ni", "Ni", "Ni", "Ni", "Ni", "Ni", "Ge", "Ge", "Ge", "Ge", "Ge", "Ge", "Ge", "Ge", "Ge", "Ge", "Ni", "Ni", "Ni", "Ni", "Ni", "Ni", "Ni", "Ni", "Ni", "Ni", "Ge", "Ge", "Ge", "Ge", "Ge", "Ge", "Ge", "Ge", "Ge", "Ge", "Ni", "Ni", "Ni", "Ni", "Ni", "Ni", "Ni", "Ni", "Ni", "Ni", "Ge", "Ge", "Ge", "Ge", "Ge", "Ge", "Ge", "Ge", "Ge", "Ge"], "cartesian_positions_angstrom": [[0.225, 5.237, -15.132], [-7.412, 12.729, -15.158], [-4.784, 10.22, -15.06], [2.715, 2.716, -15.11], [-2.244, 7.741, -15.035], [-8.569, 9.022, -15.066], [-1.014, 1.465, -15.072], [-3.524, 3.992, -15.019], [-11.142, 11.513, -15.062], [-5.974, 6.474, -14.971], [-1.904, 5.587, -14.059], [-6.925, 10.63, -14.097], [-9.542, 13.106, -14.076], [0.603, 3.105, -14.066], [-4.356, 8.116, -13.966], [-6.236, 13.954, -13.603], [1.446, 6.418, -13.505], [-3.53, 11.523, -13.463], [-1.003, 8.889, -13.4], [3.873, 3.892, -13.447], [-0.185, 4.835, -12.591], [-8.285, 9.581, -12.576], [-0.618, 1.891, -12.548], [-5.311, 9.759, -12.507], [-7.883, 12.3, -12.552], [-2.623, 7.228, -12.388], [2.215, 2.22, -12.46], [-5.526, 6.875, -12.39], [-2.97, 4.344, -12.4], [-10.645, 11.845, -12.427], [-5.665, 12.087, -11.807], [-2.945, 9.473, -11.599], [1.97, 4.462, -11.167], [-0.399, 6.94, -11.124], [-6.817, 8.467, -11.026], [-8.15, 14.378, -11.058], [-1.164, 3.559, -10.853], [0.884, 0.964, -10.882], [-8.985, 10.962, -10.628], [-4.025, 6.274, -10.484], [-4.89, 10.226, -9.931], [-8.186, 8.475, -8.83], [-0.032, 8.316, -8.758], [-0.122, 3.356, -8.556], [0.086, 0.792, -8.51], [-8.328, 12.796, -8.704], [-4.199, 8.087, -8.506], [-6.18, 12.621, -7.405], [-10.39, 12.618, -7.27], [-2.071, 8.314, -7.289], [-6.28, 8.273, -7.177], [2.077, 4.179, -7.408], [-2.157, 4.132, -7.293], [-6.254, 10.481, -5.937], [-10.433, 10.487, -5.932], [-2.085, 6.216, -5.911], [-6.274, 6.202, -5.861], [-10.41, 14.699, -5.914], [2.05, 6.212, -5.935], [-4.176, 10.439, -4.326], [-8.351, 10.439, -4.326], [0.0, 6.264, -4.326], [-4.176, 6.264, -4.326], [-8.351, 14.615, -4.326], [0.0, 2.088, -4.326], [-8.351, 8.351, -2.748], [-8.351, 12.527, -2.748], [-4.176, 4.176, -2.748], [-4.176, 8.351, -2.748], [0.0, 0.0, -2.748], [0.0, 4.176, -2.748], [-6.264, 12.527, -1.374], [-10.439, 12.527, -1.374], [-2.088, 8.351, -1.374], [-6.264, 8.351, -1.374], [2.088, 4.176, -1.374], [-2.088, 4.176, -1.374], [-6.264, 10.439, 0.0], [-10.439, 10.439, 0.0], [-2.088, 6.264, 0.0], [-6.264, 6.264, 0.0], [-10.439, 14.615, 0.0], [2.088, 6.264, 0.0], [-4.176, 10.439, 1.579], [-8.351, 10.439, 1.579], [0.0, 6.264, 1.579], [-4.176, 6.264, 1.579], [-8.351, 14.615, 1.579], [0.0, 2.088, 1.579], [-8.351, 8.351, 3.158], [-8.351, 12.527, 3.158], [-4.176, 4.176, 3.158], [-4.176, 8.351, 3.158], [0.0, 0.0, 3.158], [0.0, 4.176, 3.158], [-6.264, 12.527, 4.531], [-10.439, 12.527, 4.531], [-2.088, 8.351, 4.531], [-6.264, 8.351, 4.531], [2.088, 4.176, 4.531], [-2.088, 4.176, 4.531], [-6.214, 10.472, 5.944], [-10.377, 10.406, 5.879], [-2.073, 6.275, 5.937], [-6.284, 6.244, 5.878], [-10.457, 14.615, 5.894], [2.016, 6.285, 5.922], [-8.317, 14.5, 7.416], [-0.043, 2.179, 7.466], [-4.228, 6.278, 7.479], [-8.309, 10.266, 7.507], [-4.102, 10.481, 7.587], [-0.033, 6.43, 7.638], [-12.454, 12.494, 8.826], [-8.434, 12.384, 8.996], [-4.67, 8.362, 9.05], [0.073, 4.265, 9.118], [-7.643, 8.292, 9.26], [-0.318, 8.58, 9.326], [2.301, 3.887, 10.24], [-10.539, 12.335, 10.34], [-6.988, 11.856, 10.95], [-6.041, 9.362, 11.073], [-3.601, 7.252, 11.12], [-1.189, 4.345, 11.262], [1.269, 1.911, 11.375], [-5.058, 5.518, 11.407], [-4.797, 12.914, 11.458], [-2.956, 10.565, 11.515], [-0.224, 7.541, 11.736], [2.164, 5.667, 11.851], [-7.728, 15.1, 11.93], [-2.818, 5.325, 12.675], [-5.324, 7.778, 12.738], [-7.689, 10.341, 12.728], [2.656, 3.253, 12.76], [-10.214, 12.717, 12.75], [-0.326, 2.821, 12.802], [-4.851, 10.627, 12.844], [-2.52, 8.306, 12.821], [0.004, 5.562, 12.861], [-7.308, 13.025, 12.889], [-9.865, 10.569, 13.686], [0.113, 0.62, 13.697], [-7.46, 8.133, 13.746], [-4.977, 5.618, 13.792], [-2.494, 3.169, 13.88], [-1.671, 6.541, 14.317], [-9.059, 13.989, 14.284], [-4.163, 8.957, 14.399], [0.961, 3.966, 14.373], [-6.527, 11.432, 14.44], [-10.685, 12.359, 15.267], [-3.254, 4.908, 15.315], [-5.744, 7.364, 15.328], [-8.197, 9.87, 15.321], [-0.655, 2.328, 15.308], [3.103, 3.579, 15.353], [-6.923, 13.617, 15.372], [-2.007, 8.629, 15.41], [-4.421, 11.112, 15.435], [0.45, 6.083, 15.406], [-1.101, 4.461, 16.375], [-3.602, 7.008, 16.397], [-6.079, 9.507, 16.411], [-8.569, 12.012, 16.36], [1.474, 1.961, 16.351], [2.268, 5.294, 16.877], [-0.261, 7.83, 16.917], [-2.74, 10.351, 16.969], [-5.23, 12.859, 16.938], [-7.712, 15.344, 16.894], [-0.288, 2.722, 17.875], [-2.824, 5.249, 17.886], [-5.316, 7.782, 17.923], [-7.806, 10.299, 17.922], [-10.291, 12.78, 17.899], [0.145, 5.683, 17.949], [-2.384, 8.214, 17.98], [-4.88, 10.731, 18.001], [-7.372, 13.216, 17.97], [2.673, 3.166, 17.959], [-2.424, 3.114, 18.934], [-4.947, 5.646, 18.958], [-7.447, 8.165, 18.983], [-9.94, 10.65, 18.97], [0.097, 0.596, 18.96], [0.923, 3.941, 19.466], [-1.602, 6.465, 19.464], [-4.104, 8.995, 19.511], [-6.608, 11.501, 19.526], [-9.095, 13.97, 19.516], [-0.691, 2.337, 20.456], [-3.215, 4.858, 20.452], [-5.705, 7.384, 20.487], [-8.21, 9.896, 20.515], [-10.701, 12.355, 20.513], [0.52, 6.081, 20.513], [-1.971, 8.598, 20.541], [-4.47, 11.127, 20.573], [-6.956, 13.626, 20.582], [3.049, 3.569, 20.552], [-1.094, 4.48, 21.48], [-3.566, 6.984, 21.516], [-6.072, 9.518, 21.546], [-8.559, 12.017, 21.604], [1.428, 1.952, 21.563], [2.22, 5.313, 22.039], [-0.233, 7.828, 22.046], [-2.728, 10.335, 22.078], [-5.209, 12.862, 22.12], [-7.745, 15.322, 22.128]]}, "structure_relaxed_in_r2scan": {"lattice_angstrom": [[4.176, 4.176, 0.0], [-12.527, 12.527, 0.0], [-5.517, 2.535, 38.175]], "species": ["Ni", "Ni", "Ni", "Ni", "Ni", "Ni", "Ni", "Ni", "Ni", "Ni", "Ge", "Ge", "Ge", "Ge", "Ge", "Ge", "Ge", "Ga", "Ge", "Ge", "Ni", "Ni", "Ni", "Ni", "Ni", "Ni", "Ni", "Ni", "Ni", "Ni", "Ga", "Ga", "Sb", "Sb", "Ga", "Sb", "Ga", "Ga", "Sb", "Sb", "Sb", "Ga", "Ga", "Ga", "Ga", "Ga", "Ga", "As", "As", "As", "As", "As", "As", "Ga", "Ga", "Ga", "Ga", "Ga", "Ga", "Sb", "Sb", "Sb", "Sb", "Sb", "Sb", "Ga", "Ga", "Ga", "Ga", "Ga", "Ga", "As", "As", "As", "As", "As", "As", "Ga", "Ga", "Ga", "Ga", "Ga", "Ga", "Sb", "Sb", "Sb", "Sb", "Sb", "Sb", "Ga", "Ga", "Ga", "Ga", "Ga", "Ga", "As", "As", "As", "As", "As", "As", "Ga", "Ga", "Ga", "Ga", "Ga", "Ga", "Sb", "Sb", "Sb", "Sb", "Sb", "Sb", "Ga", "Ga", "Ga", "Ga", "Ga", "Ga", "As", "As", "As", "Ga", "As", "As", "Ga", "Ni", "Ga", "As", "Ga", "Ga", "Ga", "Ni", "Ni", "Ni", "Ni", "Ni", "Ni", "Ni", "Ni", "Ni", "Ni", "Ge", "Ge", "Ge", "Ge", "Ge", "Ge", "Ge", "Ge", "Ge", "Ge", "Ni", "Ni", "Ni", "Ni", "Ni", "Ni", "Ni", "Ni", "Ni", "Ni", "Ge", "Ge", "Ge", "Ge", "Ge", "Ge", "Ge", "Ge", "Ge", "Ge", "Ni", "Ni", "Ni", "Ni", "Ni", "Ni", "Ni", "Ni", "Ni", "Ni", "Ge", "Ge", "Ge", "Ge", "Ge", "Ge", "Ge", "Ge", "Ge", "Ge", "Ni", "Ni", "Ni", "Ni", "Ni", "Ni", "Ni", "Ni", "Ni", "Ni", "Ge", "Ge", "Ge", "Ge", "Ge", "Ge", "Ge", "Ge", "Ge", "Ge"], "cartesian_positions_angstrom": [[0.236, 5.246, -15.122], [-7.401, 12.72, -15.138], [-4.76, 10.217, -15.047], [2.737, 2.753, -15.099], [-2.224, 7.741, -15.024], [-8.542, 9.015, -15.082], [-1.009, 1.46, -15.087], [-3.519, 3.972, -15.025], [-11.165, 11.533, -15.054], [-5.977, 6.471, -14.96], [-1.901, 5.58, -14.069], [-6.904, 10.616, -14.091], [-9.534, 13.14, -14.094], [0.612, 3.101, -14.115], [-4.341, 8.099, -13.996], [-6.212, 13.972, -13.618], [1.463, 6.409, -13.503], [-3.522, 11.526, -13.451], [-0.975, 8.889, -13.382], [3.878, 3.936, -13.421], [-0.171, 4.825, -12.591], [-8.291, 9.556, -12.595], [-0.594, 1.955, -12.553], [-5.244, 9.76, -12.524], [-7.89, 12.276, -12.565], [-2.624, 7.24, -12.377], [2.221, 2.272, -12.434], [-5.492, 6.876, -12.396], [-2.95, 4.323, -12.402], [-10.629, 11.868, -12.45], [-5.671, 12.071, -11.797], [-2.93, 9.49, -11.594], [1.979, 4.494, -11.145], [-0.389, 6.926, -11.107], [-6.789, 8.484, -11.026], [-8.149, 14.328, -11.067], [-1.127, 3.603, -10.823], [0.874, 0.961, -10.887], [-9.0, 10.982, -10.655], [-4.027, 6.299, -10.466], [-4.906, 10.247, -9.931], [-8.104, 8.457, -8.829], [-0.072, 8.331, -8.746], [-0.146, 3.354, -8.519], [0.085, 0.823, -8.488], [-8.345, 12.797, -8.678], [-4.208, 8.114, -8.483], [-6.159, 12.609, -7.42], [-10.382, 12.612, -7.235], [-2.086, 8.316, -7.262], [-6.266, 8.272, -7.134], [2.063, 4.172, -7.416], [-2.192, 4.115, -7.286], [-6.254, 10.497, -5.932], [-10.432, 10.469, -5.931], [-2.091, 6.206, -5.908], [-6.271, 6.188, -5.841], [-10.416, 14.704, -5.908], [2.046, 6.193, -5.934], [-4.176, 10.439, -4.326], [-8.351, 10.439, -4.326], [0.0, 6.264, -4.326], [-4.176, 6.264, -4.326], [-8.351, 14.615, -4.326], [0.0, 2.088, -4.326], [-8.351, 8.351, -2.748], [-8.351, 12.527, -2.748], [-4.176, 4.176, -2.748], [-4.176, 8.351, -2.748], [0.0, 0.0, -2.748], [0.0, 4.176, -2.748], [-6.264, 12.527, -1.374], [-10.439, 12.527, -1.374], [-2.088, 8.351, -1.374], [-6.264, 8.351, -1.374], [2.088, 4.176, -1.374], [-2.088, 4.176, -1.374], [-6.264, 10.439, 0.0], [-10.439, 10.439, 0.0], [-2.088, 6.264, 0.0], [-6.264, 6.264, 0.0], [-10.439, 14.615, 0.0], [2.088, 6.264, 0.0], [-4.176, 10.439, 1.579], [-8.351, 10.439, 1.579], [0.0, 6.264, 1.579], [-4.176, 6.264, 1.579], [-8.351, 14.615, 1.579], [0.0, 2.088, 1.579], [-8.351, 8.351, 3.158], [-8.351, 12.527, 3.158], [-4.176, 4.176, 3.158], [-4.176, 8.351, 3.158], [0.0, 0.0, 3.158], [0.0, 4.176, 3.158], [-6.264, 12.527, 4.531], [-10.439, 12.527, 4.531], [-2.088, 8.351, 4.531], [-6.264, 8.351, 4.531], [2.088, 4.176, 4.531], [-2.088, 4.176, 4.531], [-6.205, 10.471, 5.939], [-10.385, 10.406, 5.874], [-2.087, 6.278, 5.942], [-6.281, 6.248, 5.873], [-10.458, 14.618, 5.898], [2.02, 6.284, 5.916], [-8.314, 14.525, 7.408], [-0.049, 2.198, 7.471], [-4.244, 6.325, 7.486], [-8.31, 10.331, 7.486], [-4.102, 10.5, 7.576], [-0.028, 6.45, 7.616], [-12.46, 12.512, 8.826], [-8.414, 12.434, 9.009], [-4.608, 8.404, 9.089], [0.064, 4.295, 9.111], [-7.818, 8.363, 9.222], [-0.378, 8.585, 9.296], [2.282, 3.879, 10.215], [-10.523, 12.334, 10.32], [-7.004, 11.81, 10.95], [-6.039, 9.358, 11.054], [-3.505, 7.202, 11.072], [-1.195, 4.371, 11.26], [1.279, 1.901, 11.375], [-5.021, 5.538, 11.394], [-4.816, 12.87, 11.491], [-2.975, 10.412, 11.498], [-0.271, 7.533, 11.735], [2.166, 5.596, 11.881], [-7.688, 15.13, 11.917], [-2.807, 5.291, 12.721], [-5.267, 7.765, 12.718], [-7.686, 10.33, 12.728], [2.693, 3.206, 12.761], [-10.218, 12.734, 12.766], [-0.35, 2.83, 12.776], [-4.831, 10.592, 12.846], [-2.533, 8.338, 12.801], [-0.007, 5.558, 12.86], [-7.316, 13.04, 12.874], [-9.86, 10.564, 13.67], [0.106, 0.619, 13.687], [-7.432, 8.117, 13.699], [-4.96, 5.628, 13.778], [-2.499, 3.155, 13.851], [-1.677, 6.539, 14.344], [-9.058, 13.991, 14.297], [-4.15, 8.944, 14.425], [0.955, 3.954, 14.369], [-6.526, 11.435, 14.426], [-10.695, 12.352, 15.262], [-3.258, 4.879, 15.32], [-5.748, 7.351, 15.316], [-8.19, 9.848, 15.305], [-0.672, 2.324, 15.3], [3.091, 3.594, 15.347], [-6.917, 13.61, 15.357], [-1.987, 8.637, 15.39], [-4.408, 11.112, 15.404], [0.458, 6.084, 15.385], [-1.1, 4.448, 16.365], [-3.597, 6.995, 16.387], [-6.084, 9.496, 16.4], [-8.579, 11.999, 16.34], [1.463, 1.955, 16.339], [2.271, 5.29, 16.9], [-0.258, 7.817, 16.944], [-2.745, 10.342, 16.978], [-5.23, 12.857, 16.944], [-7.72, 15.345, 16.904], [-0.27, 2.729, 17.891], [-2.809, 5.253, 17.888], [-5.306, 7.784, 17.915], [-7.808, 10.312, 17.911], [-10.279, 12.79, 17.904], [0.137, 5.666, 17.932], [-2.386, 8.196, 17.968], [-4.891, 10.728, 17.972], [-7.386, 13.208, 17.94], [2.662, 3.146, 17.957], [-2.416, 3.116, 18.921], [-4.94, 5.644, 18.946], [-7.439, 8.173, 18.965], [-9.939, 10.652, 18.956], [0.101, 0.597, 18.95], [0.922, 3.944, 19.494], [-1.591, 6.463, 19.481], [-4.104, 9.0, 19.511], [-6.606, 11.5, 19.53], [-9.083, 13.966, 19.539], [-0.712, 2.324, 20.491], [-3.218, 4.847, 20.471], [-5.72, 7.379, 20.505], [-8.214, 9.875, 20.528], [-10.706, 12.349, 20.536], [0.545, 6.088, 20.515], [-1.967, 8.609, 20.54], [-4.462, 11.138, 20.562], [-6.935, 13.63, 20.582], [3.055, 3.581, 20.555], [-1.091, 4.478, 21.473], [-3.576, 6.99, 21.492], [-6.07, 9.512, 21.526], [-8.551, 12.009, 21.584], [1.425, 1.947, 21.555], [2.202, 5.301, 22.068], [-0.246, 7.831, 22.049], [-2.733, 10.324, 22.09], [-5.212, 12.843, 22.132], [-7.735, 15.311, 22.136]]}}, {"contact_face": "(100)", "contact_strains_percent": [5.3, -0.7], "area_angstrom2": 104.6, "formula": "As24Ga52Ge50Ni60Sb32", "electron_barrier_eV": 0.18, "hole_barrier_eV": 0.23, "interface_energy_J_per_m2": 1.07, "rough_electron_barriers_at_the_semiconductors_upper_and_lower_faces_from_the_field_in_its_middle_eV": [0.08, 0.29], "k_mesh": [4, 2, 1], "largest_force_eV_per_angstrom": 0.066, "relaxation_settled": true, "thickest_mixed_layer_angstrom": 0.0, "contact_atoms": 110, "contact_atoms_over_3.6_angstrom_from_the_semiconductors": 73, "structure_from_the_learned_potential": {"lattice_angstrom": [[8.351, 4.176, 0.0], [-8.351, 8.351, 0.0], [0.743, -0.48, 40.186]], "species": ["Ni", "Ni", "Ni", "Ni", "Ni", "Ni", "Ni", "Ni", "Ni", "Ni", "Ge", "Ge", "Ge", "Ge", "Ge", "Ge", "Ge", "Ge", "Ge", "Ge", "Ni", "Ni", "Ni", "Ni", "Ni", "Ni", "Ni", "Ni", "Ni", "Ni", "Ga", "Sb", "Sb", "Sb", "Ga", "Ga", "Sb", "Sb", "Sb", "Sb", "Ga", "Ga", "Ga", "Ga", "Ga", "Ga", "As", "As", "As", "As", "As", "As", "Ga", "Ga", "Ga", "Ga", "Ga", "Ga", "Sb", "Sb", "Sb", "Sb", "Sb", "Sb", "Ga", "Ga", "Ga", "Ga", "Ga", "Ga", "As", "As", "As", "As", "As", "As", "Ga", "Ga", "Ga", "Ga", "Ga", "Ga", "Sb", "Sb", "Sb", "Sb", "Sb", "Sb", "Ga", "Ga", "Ga", "Ga", "Ga", "Ga", "As", "As", "As", "As", "As", "As", "Ga", "Ga", "Ga", "Ga", "Ga", "Ga", "Sb", "Sb", "Sb", "Sb", "Sb", "Sb", "Ga", "Ga", "Ga", "Ga", "Ga", "Ga", "As", "As", "As", "As", "As", "As", "Ga", "Ga", "Ga", "Ga", "Sb", "Ga", "Ga", "Sb", "Sb", "Sb", "Ga", "Sb", "Sb", "Sb", "Ni", "Ni", "Ni", "Ni", "Ni", "Ni", "Ni", "Ni", "Ni", "Ni", "Ge", "Ge", "Ge", "Ge", "Ge", "Ge", "Ge", "Ge", "Ge", "Ge", "Ni", "Ni", "Ni", "Ni", "Ni", "Ni", "Ni", "Ni", "Ni", "Ni", "Ge", "Ge", "Ge", "Ge", "Ge", "Ge", "Ge", "Ge", "Ge", "Ge", "Ni", "Ni", "Ni", "Ni", "Ni", "Ni", "Ni", "Ni", "Ni", "Ni", "Ge", "Ge", "Ge", "Ge", "Ge", "Ge", "Ge", "Ge", "Ge", "Ge", "Ni", "Ni", "Ni", "Ni", "Ni", "Ni", "Ni", "Ni", "Ni", "Ni", "Ge", "Ge", "Ge", "Ge", "Ge", "Ge", "Ge", "Ge", "Ge", "Ge"], "cartesian_positions_angstrom": [[3.407, 8.436, -14.973], [-3.249, 9.989, -14.975], [-1.426, 3.387, -14.952], [0.101, 9.234, -14.899], [4.152, 4.57, -14.92], [-5.905, 6.999, -14.889], [1.757, 2.59, -14.867], [-0.872, 12.025, -14.874], [-2.491, 6.204, -14.845], [0.92, 5.315, -14.822], [4.841, 6.809, -14.018], [-5.279, 9.169, -13.977], [1.436, 7.538, -13.855], [-1.898, 8.388, -13.817], [-0.145, 1.677, -13.754], [5.466, 3.263, -13.38], [-0.979, 5.037, -13.333], [-4.38, 5.88, -13.32], [0.532, 10.9, -13.253], [2.441, 4.186, -13.213], [3.354, 7.827, -12.466], [-1.747, 2.929, -12.444], [4.498, 5.205, -12.427], [-5.761, 7.589, -12.35], [-3.54, 9.417, -12.401], [7.293, 4.222, -12.364], [-0.031, 8.656, -12.319], [-2.293, 6.69, -12.255], [1.956, 1.937, -12.216], [1.003, 5.882, -12.226], [-3.105, 4.577, -11.174], [0.355, 3.561, -11.116], [2.081, 9.598, -11.029], [-1.57, 10.388, -11.044], [-7.434, 8.562, -10.85], [-3.923, 7.438, -10.733], [6.212, 5.585, -10.527], [3.041, 6.17, -10.551], [-0.498, 6.911, -10.381], [3.712, 2.029, -10.334], [4.137, 8.368, -8.88], [0.1, 11.77, -8.666], [4.112, 4.198, -8.738], [-0.023, 9.092, -8.601], [-0.086, 4.591, -8.669], [-4.245, 8.339, -8.492], [2.105, 8.384, -7.343], [-6.301, 8.293, -7.196], [6.283, 4.098, -7.373], [-2.14, 4.177, -7.341], [-2.104, 8.416, -7.259], [2.029, 4.236, -7.317], [2.094, 6.317, -5.923], [2.112, 10.395, -5.875], [-2.11, 10.464, -5.885], [6.281, 6.227, -5.966], [-2.092, 6.273, -5.932], [2.069, 2.109, -5.918], [4.176, 6.264, -4.326], [-4.176, 6.264, -4.326], [0.0, 10.439, -4.326], [0.0, 2.088, -4.326], [0.0, 6.264, -4.326], [4.176, 2.088, -4.326], [4.176, 8.351, -2.748], [-4.176, 8.351, -2.748], [0.0, 0.0, -2.748], [0.0, 4.176, -2.748], [0.0, 8.351, -2.748], [4.176, 4.176, -2.748], [2.088, 8.351, -1.374], [-6.264, 8.351, -1.374], [6.264, 4.176, -1.374], [-2.088, 4.176, -1.374], [-2.088, 8.351, -1.374], [2.088, 4.176, -1.374], [2.088, 6.264, 0.0], [2.088, 10.439, 0.0], [-2.088, 10.439, 0.0], [6.264, 6.264, 0.0], [-2.088, 6.264, 0.0], [2.088, 2.088, 0.0], [4.176, 6.264, 1.579], [-4.176, 6.264, 1.579], [0.0, 10.439, 1.579], [0.0, 2.088, 1.579], [0.0, 6.264, 1.579], [4.176, 2.088, 1.579], [4.176, 8.351, 3.158], [-4.176, 8.351, 3.158], [0.0, 0.0, 3.158], [0.0, 4.176, 3.158], [0.0, 8.351, 3.158], [4.176, 4.176, 3.158], [2.088, 8.351, 4.531], [-6.264, 8.351, 4.531], [6.264, 4.176, 4.531], [-2.088, 4.176, 4.531], [-2.088, 8.351, 4.531], [2.088, 4.176, 4.531], [2.052, 6.274, 5.919], [2.13, 10.42, 5.92], [-2.062, 10.431, 5.92], [6.26, 6.27, 5.883], [-2.106, 6.277, 5.94], [2.073, 2.087, 5.874], [4.176, 6.411, 7.453], [-4.203, 10.285, 7.431], [-0.007, 2.085, 7.472], [0.058, 10.445, 7.508], [-0.028, 6.317, 7.552], [-4.176, 6.241, 7.586], [4.178, 4.168, 8.692], [-0.092, 4.165, 9.051], [-8.164, 8.373, 9.077], [-0.074, 8.42, 9.186], [-4.179, 8.305, 9.228], [-4.168, 4.198, 9.285], [6.251, 4.018, 10.04], [2.13, 4.281, 10.102], [-2.106, 8.059, 10.566], [2.118, 8.527, 10.672], [-2.071, 3.947, 10.698], [-6.264, 8.337, 10.748], [-2.105, 10.323, 11.303], [2.216, 2.295, 11.442], [1.939, 6.26, 11.499], [5.938, 5.838, 11.553], [4.344, 2.398, 13.166], [2.673, 9.011, 13.207], [-2.225, 4.264, 13.201], [3.841, 5.968, 13.357], [-0.612, 9.925, 13.452], [0.884, 3.232, 13.528], [-6.284, 8.24, 13.628], [-3.346, 7.255, 13.561], [0.339, 6.446, 13.687], [6.972, 4.877, 13.834], [4.314, 8.006, 14.828], [0.968, 8.713, 14.908], [-2.668, 9.432, 14.914], [-5.347, 6.444, 14.973], [-1.787, 5.732, 14.966], [4.754, 4.128, 14.962], [2.609, 2.021, 14.994], [0.207, 11.661, 14.985], [-1.079, 2.972, 14.976], [1.934, 4.939, 15.017], [-1.164, 7.896, 15.921], [2.288, 7.103, 15.969], [0.567, 1.304, 15.985], [-4.556, 8.588, 16.006], [5.473, 6.239, 16.051], [-1.974, 11.216, 16.324], [-0.232, 4.603, 16.429], [-3.647, 5.456, 16.469], [1.316, 10.36, 16.599], [3.072, 3.691, 16.613], [0.7, 8.193, 17.481], [-2.618, 9.039, 17.477], [-0.897, 2.399, 17.503], [4.065, 7.428, 17.519], [2.431, 1.537, 17.538], [-0.069, 12.087, 17.528], [-1.62, 6.254, 17.545], [1.703, 5.428, 17.559], [5.104, 4.525, 17.564], [-5.021, 7.021, 17.617], [2.704, 9.044, 18.607], [-2.263, 4.076, 18.543], [-0.64, 9.894, 18.547], [1.071, 3.238, 18.574], [4.431, 2.372, 18.58], [-6.494, 8.223, 19.079], [-3.114, 7.382, 19.075], [6.925, 4.917, 19.096], [0.225, 6.553, 19.092], [3.599, 5.729, 19.069], [0.821, 8.74, 20.085], [4.23, 7.915, 20.093], [-2.482, 9.563, 20.091], [-0.813, 2.907, 20.086], [2.529, 2.058, 20.086], [-5.119, 6.553, 20.155], [-1.774, 5.706, 20.142], [-0.12, 11.547, 20.131], [1.601, 4.893, 20.136], [4.93, 4.052, 20.142], [2.209, 7.08, 21.141], [5.557, 6.235, 21.163], [-1.154, 7.882, 21.157], [0.531, 1.209, 21.146], [-4.489, 8.722, 21.142], [1.341, 10.387, 21.659], [-3.635, 5.408, 21.675], [-1.982, 11.224, 21.673], [-0.289, 4.562, 21.656], [3.045, 3.721, 21.659], [0.713, 8.19, 22.679], [4.089, 7.412, 22.662], [-2.625, 9.045, 22.673], [-0.908, 2.386, 22.674], [2.412, 1.526, 22.675], [-5.026, 7.074, 22.719], [-1.615, 6.229, 22.743], [0.013, 12.075, 22.722], [1.69, 5.418, 22.717], [5.043, 4.568, 22.721], [2.689, 9.068, 23.705], [-2.252, 4.052, 23.762], [-0.619, 9.883, 23.737], [1.117, 3.244, 23.708], [4.384, 2.388, 23.74], [-6.486, 8.235, 24.261], [-3.139, 7.341, 24.223], [6.931, 4.896, 24.245], [0.26, 6.539, 24.295], [3.56, 5.755, 24.222]]}, "structure_relaxed_in_r2scan": {"lattice_angstrom": [[8.351, 4.176, 0.0], [-8.351, 8.351, 0.0], [0.765, -0.484, 40.235]], "species": ["Ni", "Ni", "Ni", "Ni", "Ni", "Ni", "Ni", "Ni", "Ni", "Ni", "Ge", "Ge", "Ge", "Ge", "Ge", "Ge", "Ge", "Ge", "Ge", "Ge", "Ni", "Ni", "Ni", "Ni", "Ni", "Ni", "Ni", "Ni", "Ni", "Ni", "Ga", "Sb", "Sb", "Sb", "Ga", "Ga", "Sb", "Sb", "Sb", "Sb", "Ga", "Ga", "Ga", "Ga", "Ga", "Ga", "As", "As", "As", "As", "As", "As", "Ga", "Ga", "Ga", "Ga", "Ga", "Ga", "Sb", "Sb", "Sb", "Sb", "Sb", "Sb", "Ga", "Ga", "Ga", "Ga", "Ga", "Ga", "As", "As", "As", "As", "As", "As", "Ga", "Ga", "Ga", "Ga", "Ga", "Ga", "Sb", "Sb", "Sb", "Sb", "Sb", "Sb", "Ga", "Ga", "Ga", "Ga", "Ga", "Ga", "As", "As", "As", "As", "As", "As", "Ga", "Ga", "Ga", "Ga", "Ga", "Ga", "Sb", "Sb", "Sb", "Sb", "Sb", "Sb", "Ga", "Ga", "Ga", "Ga", "Ga", "Ga", "As", "As", "As", "As", "As", "As", "Ga", "Ga", "Ga", "Ga", "Sb", "Ga", "Ga", "Sb", "Sb", "Sb", "Ga", "Sb", "Sb", "Sb", "Ni", "Ni", "Ni", "Ni", "Ni", "Ni", "Ni", "Ni", "Ni", "Ni", "Ge", "Ge", "Ge", "Ge", "Ge", "Ge", "Ge", "Ge", "Ge", "Ge", "Ni", "Ni", "Ni", "Ni", "Ni", "Ni", "Ni", "Ni", "Ni", "Ni", "Ge", "Ge", "Ge", "Ge", "Ge", "Ge", "Ge", "Ge", "Ge", "Ge", "Ni", "Ni", "Ni", "Ni", "Ni", "Ni", "Ni", "Ni", "Ni", "Ni", "Ge", "Ge", "Ge", "Ge", "Ge", "Ge", "Ge", "Ge", "Ge", "Ge", "Ni", "Ni", "Ni", "Ni", "Ni", "Ni", "Ni", "Ni", "Ni", "Ni", "Ge", "Ge", "Ge", "Ge", "Ge", "Ge", "Ge", "Ge", "Ge", "Ge"], "cartesian_positions_angstrom": [[3.38, 8.46, -14.973], [-3.291, 10.007, -14.97], [-1.445, 3.414, -14.952], [0.079, 9.261, -14.912], [4.15, 4.571, -14.938], [-5.94, 6.993, -14.901], [1.741, 2.598, -14.867], [-0.883, 12.014, -14.904], [-2.501, 6.189, -14.854], [0.917, 5.302, -14.833], [4.829, 6.835, -14.047], [-5.311, 9.16, -14.003], [1.41, 7.548, -13.866], [-1.928, 8.4, -13.83], [-0.165, 1.68, -13.791], [5.435, 3.276, -13.375], [-0.99, 5.045, -13.323], [-4.388, 5.892, -13.311], [0.511, 10.924, -13.232], [2.439, 4.194, -13.212], [3.341, 7.844, -12.478], [-1.745, 2.911, -12.435], [4.462, 5.243, -12.455], [-5.762, 7.596, -12.353], [-3.6, 9.434, -12.382], [7.265, 4.249, -12.383], [-0.065, 8.693, -12.332], [-2.298, 6.696, -12.257], [1.981, 1.945, -12.205], [0.972, 5.87, -12.237], [-3.111, 4.572, -11.171], [0.36, 3.556, -11.112], [2.044, 9.605, -11.042], [-1.612, 10.406, -11.058], [-7.435, 8.562, -10.855], [-3.948, 7.363, -10.716], [6.16, 5.564, -10.552], [3.012, 6.181, -10.573], [-0.501, 6.931, -10.374], [3.662, 1.978, -10.283], [4.241, 8.449, -8.848], [0.142, 11.755, -8.655], [4.109, 4.133, -8.728], [0.008, 9.102, -8.542], [-0.086, 4.605, -8.66], [-4.226, 8.274, -8.489], [2.157, 8.374, -7.358], [-6.285, 8.287, -7.178], [6.294, 4.099, -7.385], [-2.106, 4.177, -7.289], [-2.097, 8.414, -7.233], [2.03, 4.237, -7.306], [2.101, 6.317, -5.921], [2.117, 10.381, -5.869], [-2.111, 10.466, -5.878], [6.282, 6.21, -5.951], [-2.089, 6.284, -5.91], [2.068, 2.099, -5.914], [4.176, 6.264, -4.326], [-4.176, 6.264, -4.326], [0.0, 10.439, -4.326], [0.0, 2.088, -4.326], [0.0, 6.264, -4.326], [4.176, 2.088, -4.326], [4.176, 8.351, -2.748], [-4.176, 8.351, -2.748], [0.0, 0.0, -2.748], [0.0, 4.176, -2.748], [0.0, 8.351, -2.748], [4.176, 4.176, -2.748], [2.088, 8.351, -1.374], [-6.264, 8.351, -1.374], [6.264, 4.176, -1.374], [-2.088, 4.176, -1.374], [-2.088, 8.351, -1.374], [2.088, 4.176, -1.374], [2.088, 6.264, 0.0], [2.088, 10.439, 0.0], [-2.088, 10.439, 0.0], [6.264, 6.264, 0.0], [-2.088, 6.264, 0.0], [2.088, 2.088, 0.0], [4.176, 6.264, 1.579], [-4.176, 6.264, 1.579], [0.0, 10.439, 1.579], [0.0, 2.088, 1.579], [0.0, 6.264, 1.579], [4.176, 2.088, 1.579], [4.176, 8.351, 3.158], [-4.176, 8.351, 3.158], [0.0, 0.0, 3.158], [0.0, 4.176, 3.158], [0.0, 8.351, 3.158], [4.176, 4.176, 3.158], [2.088, 8.351, 4.531], [-6.264, 8.351, 4.531], [6.264, 4.176, 4.531], [-2.088, 4.176, 4.531], [-2.088, 8.351, 4.531], [2.088, 4.176, 4.531], [2.057, 6.272, 5.915], [2.126, 10.418, 5.916], [-2.065, 10.433, 5.915], [6.26, 6.271, 5.881], [-2.106, 6.281, 5.943], [2.071, 2.087, 5.869], [4.179, 6.42, 7.447], [-4.208, 10.292, 7.418], [-0.008, 2.103, 7.461], [0.054, 10.458, 7.491], [-0.017, 6.33, 7.543], [-4.181, 6.242, 7.577], [4.172, 4.174, 8.679], [-0.098, 4.177, 9.045], [-8.157, 8.392, 9.053], [-0.073, 8.437, 9.16], [-4.198, 8.32, 9.198], [-4.162, 4.199, 9.277], [6.244, 4.02, 10.014], [2.129, 4.303, 10.093], [-2.115, 8.044, 10.514], [2.114, 8.565, 10.645], [-2.059, 3.944, 10.698], [-6.266, 8.347, 10.72], [-2.102, 10.303, 11.262], [2.223, 2.296, 11.433], [1.944, 6.3, 11.472], [5.91, 5.838, 11.531], [4.391, 2.328, 13.204], [2.657, 9.023, 13.185], [-2.211, 4.248, 13.215], [3.823, 6.011, 13.352], [-0.552, 9.908, 13.392], [0.884, 3.253, 13.513], [-6.343, 8.279, 13.749], [-3.337, 7.285, 13.573], [0.351, 6.404, 13.671], [6.923, 4.868, 13.812], [4.278, 8.056, 14.81], [0.981, 8.693, 14.9], [-2.557, 9.399, 14.916], [-5.34, 6.447, 14.946], [-1.795, 5.732, 14.955], [4.739, 4.139, 14.948], [2.578, 2.043, 14.979], [0.127, 11.629, 14.997], [-1.064, 2.938, 14.969], [1.979, 4.927, 14.997], [-1.122, 7.865, 15.911], [2.309, 7.08, 15.964], [0.554, 1.29, 15.967], [-4.513, 8.612, 15.967], [5.466, 6.253, 16.025], [-1.994, 11.21, 16.32], [-0.233, 4.576, 16.414], [-3.646, 5.467, 16.487], [1.315, 10.356, 16.605], [3.078, 3.688, 16.618], [0.709, 8.166, 17.465], [-2.597, 9.014, 17.486], [-0.893, 2.38, 17.5], [4.081, 7.422, 17.503], [2.449, 1.521, 17.516], [-0.095, 12.086, 17.507], [-1.593, 6.255, 17.528], [1.679, 5.418, 17.545], [5.114, 4.526, 17.545], [-5.03, 7.049, 17.585], [2.706, 9.05, 18.581], [-2.258, 4.069, 18.528], [-0.635, 9.879, 18.542], [1.075, 3.216, 18.554], [4.439, 2.357, 18.558], [-6.49, 8.218, 19.084], [-3.113, 7.364, 19.081], [6.93, 4.911, 19.115], [0.239, 6.552, 19.122], [3.608, 5.728, 19.069], [0.827, 8.759, 20.098], [4.22, 7.938, 20.1], [-2.498, 9.579, 20.097], [-0.806, 2.926, 20.088], [2.527, 2.085, 20.095], [-5.106, 6.531, 20.151], [-1.755, 5.682, 20.131], [-0.104, 11.522, 20.128], [1.619, 4.866, 20.12], [4.93, 4.026, 20.124], [2.22, 7.086, 21.148], [5.562, 6.244, 21.155], [-1.146, 7.887, 21.144], [0.536, 1.211, 21.146], [-4.491, 8.729, 21.145], [1.343, 10.395, 21.688], [-3.62, 5.411, 21.7], [-1.983, 11.229, 21.694], [-0.28, 4.571, 21.685], [3.051, 3.731, 21.691], [0.716, 8.17, 22.723], [4.113, 7.393, 22.713], [-2.606, 9.014, 22.712], [-0.889, 2.371, 22.714], [2.424, 1.515, 22.71], [-5.018, 7.084, 22.738], [-1.615, 6.258, 22.766], [0.002, 12.088, 22.748], [1.693, 5.441, 22.741], [5.047, 4.591, 22.736], [2.694, 9.064, 23.715], [-2.244, 4.059, 23.769], [-0.621, 9.874, 23.752], [1.128, 3.243, 23.726], [4.399, 2.385, 23.745], [-6.485, 8.226, 24.283], [-3.138, 7.332, 24.271], [6.936, 4.892, 24.282], [0.268, 6.537, 24.348], [3.567, 5.746, 24.265]]}}, {"contact_face": "(011)", "contact_strains_percent": [3.8, -6.3], "area_angstrom2": 104.6, "formula": "As24Ga54Ge51Ni61Sb24", "electron_barrier_eV": 0.07, "hole_barrier_eV": 0.34, "interface_energy_J_per_m2": 1.0, "rough_electron_barriers_at_the_semiconductors_upper_and_lower_faces_from_the_field_in_its_middle_eV": [0.17, -0.02], "k_mesh": [4, 2, 1], "largest_force_eV_per_angstrom": 0.097, "relaxation_settled": true, "thickest_mixed_layer_angstrom": 1.1, "contact_atoms": 112, "contact_atoms_over_3.6_angstrom_from_the_semiconductors": 63, "structure_from_the_learned_potential": {"lattice_angstrom": [[8.351, 0.0, 0.0], [0.0, 12.527, 0.0], [-4.171, -3.212, 38.705]], "species": ["Ni", "Ni", "Ni", "Ni", "Ni", "Ni", "Ge", "Ge", "Ge", "Ge", "Ge", "Ge", "Ge", "Ge", "Ge", "Ge", "Ge", "Ge", "Ni", "Ni", "Ni", "Ni", "Ni", "Ni", "Ni", "Ni", "Ni", "Ni", "Ni", "Ni", "Ga", "Ga", "Ga", "Ga", "Ga", "Ni", "Ga", "Sb", "Sb", "Sb", "Sb", "Sb", "Sb", "Ga", "Ga", "Ga", "Ga", "Ga", "Ga", "As", "As", "As", "As", "As", "As", "Ga", "Ga", "Ga", "Ga", "Ga", "Ga", "Sb", "Sb", "Sb", "Sb", "Sb", "Sb", "Ga", "Ga", "Ga", "Ga", "Ga", "Ga", "As", "As", "As", "As", "As", "As", "Ga", "Ga", "Ga", "Ga", "Ga", "Ga", "Sb", "Sb", "Sb", "Sb", "Sb", "Sb", "Ga", "Ga", "Ga", "Ga", "Ga", "Ga", "As", "As", "As", "As", "As", "As", "Ga", "Ga", "Ga", "Ga", "Ga", "Ga", "Sb", "Sb", "Sb", "Sb", "Sb", "Sb", "Ga", "Ga", "Ga", "Ga", "Ga", "Ga", "As", "As", "As", "As", "As", "As", "Ga", "Ga", "Ga", "Ga", "Ga", "Ga", "Ge", "Ge", "Ge", "Ni", "Ni", "Ni", "Ni", "Ni", "Ni", "Ni", "Ni", "Ni", "Ni", "Ni", "Ni", "Ge", "Ge", "Ge", "Ge", "Ge", "Ge", "Ge", "Ge", "Ge", "Ge", "Ge", "Ge", "Ni", "Ni", "Ni", "Ni", "Ni", "Ni", "Ni", "Ni", "Ni", "Ni", "Ni", "Ni", "Ge", "Ge", "Ge", "Ge", "Ge", "Ge", "Ge", "Ge", "Ge", "Ge", "Ge", "Ge", "Ni", "Ni", "Ni", "Ni", "Ni", "Ni", "Ni", "Ni", "Ni", "Ni", "Ni", "Ni", "Ge", "Ge", "Ge", "Ge", "Ge", "Ge", "Ge", "Ge", "Ge", "Ge", "Ge", "Ge", "Ni", "Ni", "Ni", "Ni", "Ni", "Ni"], "cartesian_positions_angstrom": [[7.418, 0.948, -15.871], [1.901, 9.336, -15.735], [3.26, 0.975, -15.696], [4.663, 5.185, -15.699], [0.636, 5.19, -15.675], [6.153, 9.272, -15.647], [6.793, 5.351, -14.855], [4.044, 9.74, -14.821], [1.142, 1.438, -14.802], [7.087, 11.373, -14.745], [4.232, 3.058, -14.726], [1.643, 7.205, -14.644], [6.779, 2.155, -13.988], [1.354, 10.684, -13.817], [4.361, 12.45, -13.852], [4.251, 6.517, -13.729], [7.24, 8.192, -13.729], [1.49, 4.213, -13.569], [8.316, 6.097, -13.336], [2.253, 0.293, -13.111], [5.161, 8.658, -13.059], [6.411, 0.17, -12.846], [0.996, 8.594, -12.867], [3.799, 4.395, -12.788], [4.76, 2.044, -12.694], [3.4, 10.543, -12.678], [7.59, 10.353, -12.648], [0.331, 2.232, -12.6], [2.157, 6.271, -12.255], [6.109, 6.24, -12.156], [6.639, 3.943, -12.226], [0.246, 12.442, -12.081], [2.576, 2.353, -11.877], [3.113, 8.348, -11.93], [5.546, 10.787, -11.688], [4.071, 0.06, -11.196], [6.042, 8.269, -10.845], [0.045, 6.307, -10.682], [4.076, 5.934, -10.581], [0.058, 10.358, -10.197], [5.08, 2.148, -10.214], [8.125, 2.202, -10.155], [3.005, 10.533, -10.134], [4.193, 8.282, -8.865], [0.021, 4.386, -8.722], [4.159, 0.049, -8.697], [8.353, 8.174, -8.668], [8.292, 12.524, -8.625], [4.23, 4.158, -8.61], [6.212, -0.036, -7.269], [6.318, 4.262, -7.265], [6.244, 8.324, -7.315], [2.072, 12.583, -7.29], [2.098, 4.191, -7.321], [2.125, 8.282, -7.339], [6.263, 10.408, -5.9], [6.265, 2.105, -5.919], [6.257, 6.303, -5.875], [2.091, 10.423, -5.944], [2.078, 2.114, -5.9], [2.1, 6.259, -5.905], [0.0, 10.439, -4.326], [8.351, 2.088, -4.326], [0.0, 6.264, -4.326], [4.176, 10.439, -4.326], [4.176, 2.088, -4.326], [4.176, 6.264, -4.326], [0.0, 0.0, -2.748], [8.351, 4.176, -2.748], [8.351, 8.351, -2.748], [4.176, 12.527, -2.748], [4.176, 4.176, -2.748], [4.176, 8.351, -2.748], [6.264, 0.0, -1.374], [6.264, 4.176, -1.374], [6.264, 8.351, -1.374], [2.088, 12.527, -1.374], [2.088, 4.176, -1.374], [2.088, 8.351, -1.374], [6.264, 10.439, 0.0], [6.264, 2.088, 0.0], [6.264, 6.264, 0.0], [2.088, 10.439, 0.0], [2.088, 2.088, 0.0], [2.088, 6.264, 0.0], [0.0, 10.439, 1.579], [8.351, 2.088, 1.579], [0.0, 6.264, 1.579], [4.176, 10.439, 1.579], [4.176, 2.088, 1.579], [4.176, 6.264, 1.579], [0.0, 0.0, 3.158], [8.351, 4.176, 3.158], [8.351, 8.351, 3.158], [4.176, 12.527, 3.158], [4.176, 4.176, 3.158], [4.176, 8.351, 3.158], [6.264, 0.0, 4.531], [6.264, 4.176, 4.531], [6.264, 8.351, 4.531], [2.088, 12.527, 4.531], [2.088, 4.176, 4.531], [2.088, 8.351, 4.531], [6.162, 10.434, 5.912], [6.356, 2.085, 5.912], [6.258, 6.268, 5.904], [1.989, 10.443, 5.894], [2.185, 2.095, 5.923], [2.089, 6.258, 5.904], [-0.002, 6.264, 7.482], [4.028, 10.395, 7.495], [8.232, 10.429, 7.497], [4.174, 6.249, 7.527], [4.316, 2.123, 7.528], [0.123, 2.087, 7.528], [4.188, 12.505, 9.036], [0.41, 4.199, 9.071], [7.985, 8.346, 9.073], [3.701, 8.318, 9.112], [0.009, 12.502, 9.104], [4.707, 4.21, 9.141], [2.622, 4.095, 10.397], [5.761, 8.434, 10.38], [6.246, 12.505, 10.42], [2.125, 12.513, 10.439], [6.95, 4.454, 10.678], [1.445, 8.109, 10.684], [2.521, 2.035, 11.707], [5.92, 10.476, 11.734], [8.303, 6.344, 11.752], [5.7, 0.944, 12.618], [0.242, 9.178, 12.645], [5.504, 7.398, 12.614], [2.81, 5.055, 12.679], [2.571, 11.592, 12.714], [7.946, 3.329, 12.722], [3.621, 1.167, 13.642], [4.962, 5.242, 13.644], [2.356, 9.465, 13.716], [0.78, 5.297, 13.703], [7.836, 1.198, 13.731], [4.654, 11.27, 13.705], [6.595, 9.586, 13.792], [1.703, 2.928, 13.78], [3.392, 7.116, 13.774], [7.473, 7.141, 13.87], [0.542, 11.248, 13.886], [6.013, 2.908, 13.981], [3.876, 3.317, 14.641], [6.778, 11.773, 14.65], [4.426, 9.092, 14.653], [1.298, 7.477, 14.688], [1.527, 0.737, 14.685], [7.005, 4.963, 14.724], [4.017, 0.043, 15.678], [1.192, 4.27, 15.756], [4.24, 6.032, 15.741], [6.812, 8.399, 15.779], [1.481, 10.147, 15.766], [7.001, 1.827, 15.819], [6.395, 6.257, 16.659], [0.824, 2.092, 16.592], [3.643, 10.428, 16.59], [4.873, 2.15, 16.567], [7.713, 10.505, 16.538], [2.158, 6.326, 16.654], [6.008, 12.354, 16.907], [0.494, 8.164, 16.907], [3.225, 4.008, 16.875], [7.46, 3.958, 16.907], [1.916, 12.288, 16.869], [4.719, 8.121, 16.904], [5.359, 4.28, 17.79], [8.172, 0.096, 17.752], [2.632, 8.466, 17.8], [0.087, 6.0, 17.819], [2.839, 1.835, 17.782], [5.668, 10.182, 17.782], [5.359, 1.212, 18.748], [8.191, 9.546, 18.741], [2.646, 5.332, 18.788], [0.115, 2.867, 18.776], [2.893, 11.204, 18.769], [5.704, 7.036, 18.816], [7.863, 7.372, 19.711], [2.256, 3.172, 19.711], [5.045, 11.555, 19.667], [6.377, 3.229, 19.685], [0.799, 11.584, 19.671], [3.607, 7.381, 19.707], [7.402, 0.88, 19.882], [1.854, 9.214, 19.952], [4.676, 5.063, 19.968], [0.56, 5.004, 19.945], [3.287, 0.835, 19.91], [6.127, 9.2, 19.913], [6.836, 5.338, 20.862], [1.191, 1.2, 20.817], [4.04, 9.524, 20.778], [1.535, 7.028, 20.88], [4.292, 2.886, 20.88], [7.038, 11.284, 20.879], [6.852, 2.26, 21.818], [1.165, 10.608, 21.806], [4.04, 6.426, 21.874], [1.578, 3.952, 21.882], [4.301, 12.375, 21.837], [7.093, 8.135, 21.845], [0.919, 8.451, 22.701], [3.748, 4.25, 22.797], [6.42, 0.129, 22.812], [7.843, 4.312, 22.84], [2.163, 0.082, 22.698], [5.022, 8.502, 22.787]]}, "structure_relaxed_in_r2scan": {"lattice_angstrom": [[8.351, 0.0, 0.0], [0.0, 12.527, 0.0], [-4.151, -3.228, 38.719]], "species": ["Ni", "Ni", "Ni", "Ni", "Ni", "Ni", "Ge", "Ge", "Ge", "Ge", "Ge", "Ge", "Ge", "Ge", "Ge", "Ge", "Ge", "Ge", "Ni", "Ni", "Ni", "Ni", "Ni", "Ni", "Ni", "Ni", "Ni", "Ni", "Ni", "Ni", "Ga", "Ga", "Ga", "Ga", "Ga", "Ni", "Ga", "Sb", "Sb", "Sb", "Sb", "Sb", "Sb", "Ga", "Ga", "Ga", "Ga", "Ga", "Ga", "As", "As", "As", "As", "As", "As", "Ga", "Ga", "Ga", "Ga", "Ga", "Ga", "Sb", "Sb", "Sb", "Sb", "Sb", "Sb", "Ga", "Ga", "Ga", "Ga", "Ga", "Ga", "As", "As", "As", "As", "As", "As", "Ga", "Ga", "Ga", "Ga", "Ga", "Ga", "Sb", "Sb", "Sb", "Sb", "Sb", "Sb", "Ga", "Ga", "Ga", "Ga", "Ga", "Ga", "As", "As", "As", "As", "As", "As", "Ga", "Ga", "Ga", "Ga", "Ga", "Ga", "Sb", "Sb", "Sb", "Sb", "Sb", "Sb", "Ga", "Ga", "Ga", "Ga", "Ga", "Ga", "As", "As", "As", "As", "As", "As", "Ga", "Ga", "Ga", "Ga", "Ga", "Ga", "Ge", "Ge", "Ge", "Ni", "Ni", "Ni", "Ni", "Ni", "Ni", "Ni", "Ni", "Ni", "Ni", "Ni", "Ni", "Ge", "Ge", "Ge", "Ge", "Ge", "Ge", "Ge", "Ge", "Ge", "Ge", "Ge", "Ge", "Ni", "Ni", "Ni", "Ni", "Ni", "Ni", "Ni", "Ni", "Ni", "Ni", "Ni", "Ni", "Ge", "Ge", "Ge", "Ge", "Ge", "Ge", "Ge", "Ge", "Ge", "Ge", "Ge", "Ge", "Ni", "Ni", "Ni", "Ni", "Ni", "Ni", "Ni", "Ni", "Ni", "Ni", "Ni", "Ni", "Ge", "Ge", "Ge", "Ge", "Ge", "Ge", "Ge", "Ge", "Ge", "Ge", "Ge", "Ge", "Ni", "Ni", "Ni", "Ni", "Ni", "Ni"], "cartesian_positions_angstrom": [[7.433, 0.948, -15.869], [1.891, 9.336, -15.765], [3.245, 0.973, -15.718], [4.629, 5.158, -15.687], [0.609, 5.189, -15.698], [6.127, 9.282, -15.663], [6.791, 5.384, -14.908], [4.025, 9.757, -14.831], [1.15, 1.45, -14.792], [7.104, 11.38, -14.74], [4.277, 3.014, -14.771], [1.628, 7.23, -14.679], [6.824, 2.128, -13.984], [1.358, 10.647, -13.83], [4.348, 12.467, -13.874], [4.215, 6.537, -13.762], [7.234, 8.233, -13.775], [1.454, 4.24, -13.594], [8.29, 6.122, -13.36], [2.243, 0.26, -13.105], [5.151, 8.65, -13.065], [6.371, 0.147, -12.83], [0.96, 8.559, -12.845], [3.779, 4.406, -12.864], [4.811, 2.083, -12.689], [3.409, 10.561, -12.668], [7.628, 10.377, -12.616], [0.349, 2.254, -12.54], [2.124, 6.29, -12.28], [6.082, 6.234, -12.17], [6.624, 3.975, -12.31], [0.219, 12.464, -12.095], [2.621, 2.373, -12.026], [3.102, 8.358, -11.939], [5.559, 10.738, -11.707], [4.136, 0.058, -11.211], [5.928, 8.204, -10.831], [0.024, 6.307, -10.699], [4.033, 5.846, -10.654], [0.067, 10.369, -10.167], [5.192, 2.118, -10.217], [8.125, 2.172, -10.096], [2.984, 10.573, -10.138], [4.193, 8.338, -8.863], [0.01, 4.403, -8.729], [4.171, 0.056, -8.705], [8.343, 8.16, -8.677], [8.307, 12.505, -8.575], [4.243, 4.131, -8.636], [6.212, -0.039, -7.242], [6.31, 4.26, -7.258], [6.237, 8.326, -7.297], [2.092, 12.583, -7.265], [2.102, 4.18, -7.333], [2.127, 8.273, -7.339], [6.266, 10.396, -5.89], [6.263, 2.109, -5.915], [6.256, 6.307, -5.871], [2.095, 10.415, -5.942], [2.077, 2.124, -5.896], [2.104, 6.244, -5.91], [0.0, 10.439, -4.326], [8.351, 2.088, -4.326], [0.0, 6.264, -4.326], [4.176, 10.439, -4.326], [4.176, 2.088, -4.326], [4.176, 6.264, -4.326], [0.0, 0.0, -2.748], [8.351, 4.176, -2.748], [8.351, 8.351, -2.748], [4.176, 12.527, -2.748], [4.176, 4.176, -2.748], [4.176, 8.351, -2.748], [6.264, 0.0, -1.374], [6.264, 4.176, -1.374], [6.264, 8.351, -1.374], [2.088, 12.527, -1.374], [2.088, 4.176, -1.374], [2.088, 8.351, -1.374], [6.264, 10.439, 0.0], [6.264, 2.088, 0.0], [6.264, 6.264, 0.0], [2.088, 10.439, 0.0], [2.088, 2.088, 0.0], [2.088, 6.264, 0.0], [0.0, 10.439, 1.579], [8.351, 2.088, 1.579], [0.0, 6.264, 1.579], [4.176, 10.439, 1.579], [4.176, 2.088, 1.579], [4.176, 6.264, 1.579], [0.0, 0.0, 3.158], [8.351, 4.176, 3.158], [8.351, 8.351, 3.158], [4.176, 12.527, 3.158], [4.176, 4.176, 3.158], [4.176, 8.351, 3.158], [6.264, 0.0, 4.531], [6.264, 4.176, 4.531], [6.264, 8.351, 4.531], [2.088, 12.527, 4.531], [2.088, 4.176, 4.531], [2.088, 8.351, 4.531], [6.151, 10.432, 5.916], [6.349, 2.081, 5.92], [6.25, 6.27, 5.912], [1.982, 10.444, 5.9], [2.182, 2.094, 5.93], [2.083, 6.255, 5.912], [-0.012, 6.259, 7.489], [4.016, 10.394, 7.501], [8.216, 10.436, 7.491], [4.164, 6.247, 7.526], [4.306, 2.112, 7.532], [0.12, 2.079, 7.527], [4.173, 12.495, 9.054], [0.389, 4.178, 9.086], [7.939, 8.355, 9.059], [3.644, 8.308, 9.118], [-0.009, 12.5, 9.11], [4.738, 4.206, 9.141], [2.629, 4.103, 10.402], [5.723, 8.413, 10.378], [6.236, 12.521, 10.434], [2.098, 12.503, 10.45], [6.926, 4.493, 10.694], [1.424, 8.132, 10.644], [2.566, 2.029, 11.699], [5.95, 10.466, 11.725], [8.363, 6.336, 11.741], [5.698, 0.958, 12.629], [0.265, 9.149, 12.681], [5.503, 7.397, 12.617], [2.795, 5.05, 12.684], [2.56, 11.596, 12.729], [7.941, 3.331, 12.733], [3.619, 1.161, 13.624], [4.963, 5.236, 13.587], [2.371, 9.478, 13.728], [0.767, 5.286, 13.686], [7.85, 1.2, 13.727], [4.645, 11.262, 13.687], [6.616, 9.601, 13.781], [1.698, 2.918, 13.778], [3.38, 7.117, 13.773], [7.487, 7.144, 13.832], [0.537, 11.251, 13.9], [6.017, 2.911, 13.994], [3.871, 3.326, 14.628], [6.759, 11.782, 14.651], [4.45, 9.091, 14.635], [1.288, 7.483, 14.714], [1.536, 0.74, 14.699], [6.992, 4.985, 14.721], [3.988, 0.082, 15.691], [1.15, 4.301, 15.766], [4.252, 6.006, 15.712], [6.836, 8.41, 15.769], [1.498, 10.131, 15.773], [7.015, 1.802, 15.822], [6.393, 6.278, 16.649], [0.831, 2.126, 16.584], [3.664, 10.448, 16.569], [4.904, 2.179, 16.583], [7.735, 10.506, 16.534], [2.181, 6.321, 16.649], [5.979, 12.326, 16.91], [0.502, 8.144, 16.951], [3.199, 3.982, 16.858], [7.398, 3.952, 16.911], [1.871, 12.275, 16.882], [4.704, 8.112, 16.87], [5.319, 4.313, 17.808], [8.14, 0.116, 17.769], [2.644, 8.472, 17.816], [0.088, 5.972, 17.818], [2.846, 1.807, 17.782], [5.682, 10.148, 17.786], [5.375, 1.234, 18.753], [8.198, 9.583, 18.751], [2.649, 5.354, 18.782], [0.135, 2.863, 18.762], [2.926, 11.191, 18.755], [5.728, 7.045, 18.807], [7.891, 7.402, 19.692], [2.272, 3.195, 19.707], [5.074, 11.586, 19.65], [6.405, 3.241, 19.677], [0.843, 11.607, 19.665], [3.646, 7.391, 19.716], [7.408, 0.88, 19.93], [1.851, 9.189, 19.97], [4.659, 5.044, 19.998], [0.552, 5.003, 19.952], [3.283, 0.836, 19.929], [6.132, 9.213, 19.945], [6.83, 5.376, 20.841], [1.196, 1.221, 20.838], [4.039, 9.545, 20.773], [1.556, 7.008, 20.874], [4.312, 2.862, 20.86], [7.074, 11.272, 20.864], [6.85, 2.3, 21.834], [1.198, 10.632, 21.811], [4.044, 6.464, 21.89], [1.589, 3.928, 21.882], [4.352, 12.344, 21.828], [7.129, 8.098, 21.846], [0.953, 8.459, 22.706], [3.766, 4.27, 22.756], [6.458, 0.146, 22.82], [7.871, 4.321, 22.828], [2.237, 0.082, 22.707], [5.067, 8.506, 22.802]]}}, {"contact_face": "(110)", "contact_strains_percent": [1.8, -6.7], "area_angstrom2": 69.7, "formula": "As16Ga36Ge32Ni36Sb16", "electron_barrier_eV": 0.15, "hole_barrier_eV": 0.26, "interface_energy_J_per_m2": 0.81, "rough_electron_barriers_at_the_semiconductors_upper_and_lower_faces_from_the_field_in_its_middle_eV": [0.24, 0.06], "k_mesh": [4, 4, 1], "largest_force_eV_per_angstrom": 0.057, "relaxation_settled": true, "thickest_mixed_layer_angstrom": 0.0, "contact_atoms": 68, "contact_atoms_over_3.6_angstrom_from_the_semiconductors": 40, "structure_from_the_learned_potential": {"lattice_angstrom": [[8.351, 0.0, 0.0], [0.0, 8.351, 0.0], [-3.538, 0.616, 37.2]], "species": ["Ni", "Ni", "Ni", "Ni", "Ge", "Ge", "Ge", "Ge", "Ni", "Ni", "Ni", "Ni", "Ge", "Ge", "Ge", "Ge", "Ni", "Ni", "Ni", "Ni", "Ga", "Ga", "Ga", "Ga", "Sb", "Sb", "Sb", "Sb", "Ga", "Ga", "Ga", "Ga", "As", "As", "As", "As", "Ga", "Ga", "Ga", "Ga", "Sb", "Sb", "Sb", "Sb", "Ga", "Ga", "Ga", "Ga", "As", "As", "As", "As", "Ga", "Ga", "Ga", "Ga", "Sb", "Sb", "Sb", "Sb", "Ga", "Ga", "Ga", "Ga", "As", "As", "As", "As", "Ga", "Ga", "Ga", "Ga", "Sb", "Sb", "Sb", "Sb", "Ga", "Ga", "Ga", "Ga", "As", "As", "As", "As", "Ga", "Ga", "Ga", "Ga", "Ni", "Ni", "Ni", "Ni", "Ge", "Ge", "Ge", "Ge", "Ni", "Ni", "Ni", "Ni", "Ge", "Ge", "Ge", "Ge", "Ni", "Ni", "Ni", "Ni", "Ge", "Ge", "Ge", "Ge", "Ni", "Ni", "Ni", "Ni", "Ge", "Ge", "Ge", "Ge", "Ni", "Ni", "Ni", "Ni", "Ge", "Ge", "Ge", "Ge", "Ni", "Ni", "Ni", "Ni", "Ge", "Ge", "Ge", "Ge"], "cartesian_positions_angstrom": [[1.271, 3.84, -15.756], [5.447, 8.015, -15.757], [5.452, 3.909, -15.622], [1.277, 8.085, -15.622], [0.189, 1.861, -15.061], [4.364, 6.037, -15.06], [7.5, 7.778, -14.666], [3.324, 3.603, -14.666], [6.358, 1.554, -14.297], [2.183, 5.73, -14.297], [2.29, 1.569, -14.123], [6.466, 5.744, -14.123], [4.436, 0.344, -13.674], [0.26, 4.519, -13.674], [6.136, 3.656, -13.22], [1.96, 7.833, -13.22], [0.092, 6.619, -12.779], [4.267, 2.444, -12.779], [8.204, 2.424, -12.779], [4.028, 6.6, -12.778], [6.244, 7.068, -11.963], [2.068, 2.892, -11.962], [2.126, 5.397, -11.744], [6.302, 1.221, -11.744], [4.134, 2.075, -10.262], [8.31, 6.251, -10.263], [4.26, 6.24, -10.251], [0.085, 2.064, -10.251], [4.114, 8.325, -8.677], [8.289, 4.149, -8.677], [4.233, 4.141, -8.665], [0.057, 8.317, -8.665], [6.261, 8.364, -7.331], [6.264, 4.179, -7.243], [2.089, 0.004, -7.243], [2.086, 4.189, -7.331], [6.263, 6.297, -5.91], [6.264, 2.073, -5.906], [2.088, 6.248, -5.906], [2.088, 2.121, -5.91], [8.351, 6.264, -4.326], [0.0, 2.088, -4.326], [4.176, 6.264, -4.326], [4.176, 2.088, -4.326], [0.0, 0.0, -2.748], [0.0, 4.176, -2.748], [4.176, 0.0, -2.748], [4.176, 4.176, -2.748], [6.264, 8.351, -1.374], [6.264, 4.176, -1.374], [2.088, 0.0, -1.374], [2.088, 4.176, -1.374], [6.264, 6.264, 0.0], [6.264, 2.088, 0.0], [2.088, 6.264, 0.0], [2.088, 2.088, 0.0], [8.351, 6.264, 1.579], [0.0, 2.088, 1.579], [4.176, 6.264, 1.579], [4.176, 2.088, 1.579], [0.0, 0.0, 3.158], [0.0, 4.176, 3.158], [4.176, 0.0, 3.158], [4.176, 4.176, 3.158], [6.264, 8.351, 4.531], [6.264, 4.176, 4.531], [2.088, 0.0, 4.531], [2.088, 4.176, 4.531], [6.228, 6.264, 5.91], [6.294, 2.089, 5.911], [2.118, 6.264, 5.911], [2.053, 2.089, 5.91], [8.349, 6.26, 7.439], [4.173, 2.084, 7.439], [-0.001, 2.093, 7.55], [4.174, 6.269, 7.551], [0.028, 8.284, 9.08], [4.204, 4.108, 9.08], [0.022, 4.249, 9.097], [4.198, 0.073, 9.097], [2.099, 8.335, 10.45], [6.275, 4.159, 10.45], [6.282, 8.304, 10.446], [2.106, 4.128, 10.446], [7.166, 2.083, 11.686], [2.99, 6.259, 11.686], [5.516, 6.32, 11.925], [1.34, 2.145, 11.925], [1.795, 8.315, 12.789], [5.971, 4.139, 12.789], [1.826, 4.378, 12.789], [6.002, 0.201, 12.789], [0.589, 6.438, 13.248], [4.765, 2.262, 13.248], [3.9, 8.132, 13.665], [8.075, 3.957, 13.665], [6.848, 6.112, 14.125], [2.673, 1.937, 14.125], [2.696, 6.22, 14.303], [6.872, 2.044, 14.303], [4.817, 5.078, 14.677], [0.642, 0.902, 14.677], [2.381, 4.038, 15.069], [6.557, 8.214, 15.07], [4.509, 2.95, 15.638], [0.333, 7.125, 15.638], [4.578, 7.132, 15.762], [0.402, 2.957, 15.762], [3.492, 0.945, 16.212], [7.668, 5.121, 16.212], [6.59, 2.669, 16.585], [2.415, 6.845, 16.585], [1.353, 0.626, 17.073], [5.529, 4.802, 17.073], [5.585, 0.647, 17.164], [1.409, 4.822, 17.164], [7.716, 7.938, 17.704], [3.54, 3.762, 17.704], [1.07, 2.699, 18.063], [5.246, 6.874, 18.063], [3.191, 1.629, 18.572], [7.367, 5.805, 18.572], [7.41, 1.674, 18.635], [3.234, 5.85, 18.635], [2.166, 7.969, 19.142], [6.341, 3.793, 19.142], [5.279, 1.321, 19.506], [1.103, 5.497, 19.506], [0.042, 7.627, 20.044], [4.218, 3.451, 20.043], [4.239, 7.684, 20.135], [0.063, 3.509, 20.135], [6.369, 6.622, 20.622], [2.193, 2.447, 20.622], [8.091, 1.368, 20.988], [3.915, 5.544, 20.988]]}, "structure_relaxed_in_r2scan": {"lattice_angstrom": [[8.351, 0.0, 0.0], [0.0, 8.351, 0.0], [-3.584, 0.569, 37.253]], "species": ["Ni", "Ni", "Ni", "Ni", "Ge", "Ge", "Ge", "Ge", "Ni", "Ni", "Ni", "Ni", "Ge", "Ge", "Ge", "Ge", "Ni", "Ni", "Ni", "Ni", "Ga", "Ga", "Ga", "Ga", "Sb", "Sb", "Sb", "Sb", "Ga", "Ga", "Ga", "Ga", "As", "As", "As", "As", "Ga", "Ga", "Ga", "Ga", "Sb", "Sb", "Sb", "Sb", "Ga", "Ga", "Ga", "Ga", "As", "As", "As", "As", "Ga", "Ga", "Ga", "Ga", "Sb", "Sb", "Sb", "Sb", "Ga", "Ga", "Ga", "Ga", "As", "As", "As", "As", "Ga", "Ga", "Ga", "Ga", "Sb", "Sb", "Sb", "Sb", "Ga", "Ga", "Ga", "Ga", "As", "As", "As", "As", "Ga", "Ga", "Ga", "Ga", "Ni", "Ni", "Ni", "Ni", "Ge", "Ge", "Ge", "Ge", "Ni", "Ni", "Ni", "Ni", "Ge", "Ge", "Ge", "Ge", "Ni", "Ni", "Ni", "Ni", "Ge", "Ge", "Ge", "Ge", "Ni", "Ni", "Ni", "Ni", "Ge", "Ge", "Ge", "Ge", "Ni", "Ni", "Ni", "Ni", "Ge", "Ge", "Ge", "Ge", "Ni", "Ni", "Ni", "Ni", "Ge", "Ge", "Ge", "Ge"], "cartesian_positions_angstrom": [[1.278, 3.875, -15.797], [5.453, 8.05, -15.797], [5.453, 3.928, -15.612], [1.277, 8.103, -15.612], [0.196, 1.901, -15.073], [4.372, 6.077, -15.073], [7.491, 7.798, -14.669], [3.316, 3.622, -14.669], [6.368, 1.562, -14.315], [2.192, 5.738, -14.314], [2.295, 1.568, -14.143], [6.471, 5.744, -14.143], [4.435, 0.358, -13.7], [0.26, 4.534, -13.7], [6.113, 3.675, -13.204], [1.937, 7.851, -13.204], [0.064, 6.631, -12.788], [4.24, 2.455, -12.788], [8.16, 2.451, -12.776], [3.984, 6.627, -12.776], [6.231, 6.966, -11.924], [2.056, 2.791, -11.924], [2.133, 5.346, -11.773], [6.309, 1.17, -11.773], [4.19, 2.062, -10.264], [8.366, 6.237, -10.264], [4.24, 6.239, -10.241], [0.064, 2.063, -10.241], [4.1, 8.326, -8.674], [8.276, 4.15, -8.674], [4.247, 4.135, -8.671], [0.071, 8.31, -8.671], [6.263, 8.351, -7.342], [6.263, 4.178, -7.231], [2.087, 0.002, -7.231], [2.087, 4.175, -7.342], [6.263, 6.297, -5.908], [6.265, 2.056, -5.908], [2.089, 6.232, -5.908], [2.088, 2.121, -5.908], [8.351, 6.264, -4.326], [0.0, 2.088, -4.326], [4.176, 6.264, -4.326], [4.176, 2.088, -4.326], [0.0, 0.0, -2.748], [0.0, 4.176, -2.748], [4.176, 0.0, -2.748], [4.176, 4.176, -2.748], [6.264, 8.351, -1.374], [6.264, 4.176, -1.374], [2.088, 0.0, -1.374], [2.088, 4.176, -1.374], [6.264, 6.264, 0.0], [6.264, 2.088, 0.0], [2.088, 6.264, 0.0], [2.088, 2.088, 0.0], [8.351, 6.264, 1.579], [0.0, 2.088, 1.579], [4.176, 6.264, 1.579], [4.176, 2.088, 1.579], [0.0, 0.0, 3.158], [0.0, 4.176, 3.158], [4.176, 0.0, 3.158], [4.176, 4.176, 3.158], [6.264, 8.351, 4.531], [6.264, 4.176, 4.531], [2.088, 0.0, 4.531], [2.088, 4.176, 4.531], [6.237, 6.263, 5.912], [6.301, 2.086, 5.915], [2.125, 6.262, 5.915], [2.061, 2.087, 5.912], [8.358, 6.266, 7.44], [4.182, 2.09, 7.44], [0.01, 2.089, 7.547], [4.186, 6.265, 7.547], [0.059, 8.288, 9.082], [4.234, 4.112, 9.082], [0.046, 4.244, 9.081], [4.222, 0.068, 9.081], [2.141, 8.294, 10.439], [6.316, 4.119, 10.439], [6.301, 8.277, 10.428], [2.125, 4.101, 10.428], [7.215, 2.069, 11.71], [3.039, 6.244, 11.71], [5.602, 6.338, 11.865], [1.426, 2.163, 11.865], [1.793, 8.362, 12.774], [5.969, 4.186, 12.774], [1.803, 4.43, 12.783], [5.979, 0.254, 12.783], [0.586, 6.482, 13.25], [4.762, 2.306, 13.25], [3.888, 8.146, 13.679], [8.063, 3.971, 13.679], [6.852, 6.123, 14.137], [2.676, 1.948, 14.138], [2.702, 6.217, 14.314], [6.877, 2.042, 14.314], [4.808, 5.09, 14.663], [0.632, 0.914, 14.663], [2.354, 4.043, 15.075], [6.53, 8.219, 15.075], [4.498, 2.958, 15.632], [0.322, 7.134, 15.632], [4.559, 7.133, 15.791], [0.384, 2.957, 15.79], [3.472, 0.946, 16.203], [7.648, 5.122, 16.203], [6.565, 2.66, 16.614], [2.39, 6.836, 16.614], [1.324, 0.648, 17.069], [5.499, 4.824, 17.069], [5.547, 0.644, 17.196], [1.371, 4.82, 17.196], [7.698, 7.931, 17.702], [3.522, 3.755, 17.701], [1.047, 2.701, 18.107], [5.223, 6.876, 18.107], [3.198, 1.625, 18.57], [7.374, 5.8, 18.57], [7.389, 1.646, 18.668], [3.213, 5.822, 18.668], [2.138, 7.972, 19.137], [6.314, 3.796, 19.137], [5.264, 1.313, 19.553], [1.089, 5.488, 19.554], [0.021, 7.633, 20.052], [4.196, 3.458, 20.052], [4.193, 7.686, 20.172], [0.018, 3.51, 20.172], [6.352, 6.615, 20.63], [2.176, 2.439, 20.63], [8.051, 1.359, 21.034], [3.876, 5.535, 21.034]]}}], "notes_on_the_results": {"notes": ["at electron barriers under 0.19 eV the Fermi level is inside r²SCAN's own conduction band, whose electrons may hold the barrier up", "the search could add or remove atoms at the chemical potentials given, as if from a reservoir, and the interface energy includes what that gained; had the two crystals been their only source, with pure elements left over or the alloy's proportions shifted, the same cells would give 1.25 J/m², or less if those elements reacted in turn", "along (001) this ordered alloy is a stack of pure planes, and the search tried only three of each face's four endings, so which parent compound's layer meets the contact, and a surplus of up to a plane, may come from that limit or from only a slight preference"]}, "run_times": ["structure search with the learned potential PET-MAD, 7 runs (136 to 236 atoms): 709 to 1,421 s each on 16 vCPUs (AMD EPYC, Intel Xeon).", "r²SCAN relaxation in our DFT code, 3 runs (212 to 218 atoms): 380 to 570 s each on 60 vCPUs (AMD EPYC, Intel Xeon).", "r²SCAN single point in our DFT code (212 atoms): 1,759 s on 60 vCPUs (Intel Xeon).", "r²SCAN single point in our DFT code, 2 runs (214 to 218 atoms): 186 to 242 s each on 60 vCPUs (AMD EPYC).", "r²SCAN relaxation in our DFT code (136 atoms): 195 s on 16 vCPUs (AMD EPYC).", "r²SCAN single point in our DFT code (136 atoms): 292 s on 16 vCPUs (AMD EPYC)."]}